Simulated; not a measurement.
{"formula": "FrAmW2O8", "space_group": "P-1", "property": "magnetic ground state among collinear orders", "method": {"name": "r²SCAN+U (U = 3 eV on W)", "program": "dft", "known_error": "On oxides and halides with a U in our tests, it told rightly whether a magnet has a net moment or is an antiferromagnet in 158 of 184, missed measured ordered moments by 0.3 μB on average, and gave an order to 10 of 11 that really have none."}, "notes": ["The moments are spins alone, and a site's is that within a sphere whose radius is about 0.4 of its atom's shortest bond.", "The values with spin–orbit coupling rest on a further run, with no atom moved and the spins started along c. All the others leave it out.", "Nearly all the compounds of Am and Fr from which the hull is built are copies of like elements' compounds, so a missing competing phase is likelier than usual.", "A partly filled 5f shell has several states in r²SCAN, and a calculation can end in one that is up to 0.1 eV per atom above the lowest, with another gap and another ranking of the magnetic orders. An order of the 5f electrons can distort a crystal far more here than it really does: in our tests it strained a cubic one by 3.5%. In our tests against measurement, r²SCAN bound trivalent americium too weakly, by about 0.8 eV for each Am atom, and tetravalent by 0.4. So it can make americium divalent where it really isn't.", "The moments on americium are the spins alone, without the orbital moment. In trivalent americium, the usual kind, the orbital moment cancels the spin, so americium may really have no moment.", "r²SCAN puts the filled 5f levels of americium too high and the empty ones too low, so the real gap may be much wider than r²SCAN's, as it was by 1.5 to 2 eV in our tests of three dioxides.", "With spin–orbit coupling a gap in r²SCAN+U is usually too narrow, so it needn't be nearer the real one than the gap without."], "caution": "Some of these results are doubtful; see the notes after them.", "structure": {"cell": {"a": 7.63, "b": 7.681, "c": 7.814, "alpha": 62.73, "beta": 89.45, "gamma": 62.63}, "sites": [["Fr", "2i", 0.2019, 0.2456, 0.3102], ["Am", "2i", 0.2408, 0.741, 0.2892], ["W", "2i", 0.3039, 0.7243, 0.8171], ["W", "2i", 0.3098, 0.2224, 0.8111], ["O", "2i", 0.0571, 0.2964, 0.7182], ["O", "2i", 0.0616, 0.8705, 0.8657], ["O", "2i", 0.229, 0.7853, 0.5684], ["O", "2i", 0.2504, 0.4289, 0.8816], ["O", "2i", 0.3708, 0.9723, 0.0799], ["O", "2i", 0.3795, 0.9283, 0.7594], ["O", "2i", 0.3878, 0.3564, 0.5835], ["O", "2i", 0.4115, 0.5369, 0.1211]], "relaxed_in": "r²SCAN+U (U = 3 eV on W)", "starting_structure": "a guess, made by putting other elements into another crystal's structure, with its cell estimated from like compounds, by learned potentials and a fit to DFT's volumes"}, "values": {"magnetic_order": "ferromagnetic", "kind_of_order_is_decided_in_this_method": false, "net_moment_μB_per_formula_unit": 6.0, "magnetisation_T": 0.4, "site_moments_μB": {"Am": 5.44}, "with_spin_orbit": {"sizes_of_spin_moments_μB": {"Am": 5.25}, "net_spin_moment_μB_per_formula_unit": 5.83}, "without_it_on_the_same_k_points": {"sizes_of_spin_moments_μB": {"Am": 5.44}, "net_spin_moment_μB_per_formula_unit": 6.0}, "list_of_orders": [{"order": "parallel spins", "energy_meV_per_magnetic_atom": 0}, {"order": "spins opposed in none of the Am–Am pairs at 4.21 Å and half at 6.24 Å", "energy_meV_per_magnetic_atom": 0.6}, {"order": "spins opposed in half of the Am–Am pairs at 4.21 Å and all at 6.24 Å", "energy_meV_per_magnetic_atom": 1.2}, {"order": "spins opposed in all of the Am–Am pairs at 4.21 Å and all at 6.24 Å", "energy_meV_per_magnetic_atom": 1.2}]}, "ground_state": {"method": "r²SCAN+U", "program": "dft", "energy_above_hull_meV_per_atom": 15}, "notes_on_the_results": {"notes": ["By their coarse meshes of k-points, the list's energies can be several meV off.", "The crystal's relaxation began in space group C2/c with 24 atoms in the primitive cell, and didn't keep that symmetry.", "The magnetic order is undecided, since the lowest states are too close to rank with confidence. One of them has opposed spins and no net moment, and the values are for another.", "This is the lowest state found from nine collinear starts. The list's distances and energies, per Am, are from rougher runs with fewer k-points, on the structure to which parallel spins first relaxed. With the two compared states relaxed and with the full k-points, the best other state (spins opposed in all of the pairs at 4.21 Å and all at 6.24 Å) lies 0.7 meV per Am higher. The gap depends on the order: in r²SCAN+U and on the same k-points, another state, with opposed spins and no net moment, has a gap that is 0.15 eV wider. The list leaves out further states, from +1.3 up.", "Parallel spins gain 18.6 meV per Am by a distortion that changes the crystal's symmetry, to which an opposed order led, and the comparison allows for that. Much of that gain may come from another filling of the f orbitals, and not from the atoms' moves."]}}